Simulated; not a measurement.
{"material": "amorphous Hf₀.₈Si₀.₂O₂ on Si", "family": "amorphous insulators on silicon, germanium and other cubic channels", "design": {"channel": "Si", "host": "Hf", "guest": "Si", "share": 0.2, "nitrogen": 0}, "what": "one periodic stack of amorphous Hf₀.₈Si₀.₂O₂ and Si(001), with two interfaces", "formula": "Hf32O96Si96", "method": "A stack is periodic, with two abrupt interfaces on Si(001), and has no native oxide, interlayer, hydrogen or fixed charge. The insulator has just enough extra anions to take the electrons of the faces' cut bonds. The insulator was melted and quenched between the faces by the learned potential PET-MAD, with every mass set to 25 u, under restraints that keep the channel whole, its back bonds free of anions, the anions apart and the film unpolarised. Then r²SCAN relaxed it for up to about eight steps at one k-point, with the channel's inner planes held, and lined up the two sides by the potentials at their atoms. The insulator's edges are medians over 6 cells of the glass alone, which PET-MAD quenched and r²SCAN relaxed. They are from PBE0 with 1/ε∞ of exact exchange, in one snapshot of PET-MAD's zero-point and 300 K vibrations. The channel's edges are HSE06's at r²SCAN's lattice, with the valence edge raised as spin–orbit coupling raises r²SCAN's. The code is our DFT code, but for the channel's lattice and spin–orbit shift and the glass's ε∞, which are VASP's.", "check_against_measurements": {"summary": "This method failed its check, against internal photoemission from one group on 12 channels and photoemission from seven groups on silicon. Between channels, a change in the insulator's conduction edge over the channel's valence edge was 0.68 eV off (root mean square), where 0.5 was allowed and predicting no change gives 0.70. A change of insulator was 0.69 eV off for electrons, against 0.64, and 0.87 for holes, against 0.92. Without silica, both were about twice as far off as predicting no change. Against internal photoemission, the conduction edges of insulators other than silica lay 0.5 eV too low on silicon, on average, and 0.5 eV too high on germanium. Barriers for holes were 0.7 eV too high on average, and Al₂O₃'s and HfO₂'s on silicon 0.9 to 2.3 eV too high. Nine of the alloy channels weren't compared, SiGe among them. The channel's gap, which the barrier for electrons subtracts, is unchecked, as are the density, the permittivity and the bonds.", "properties": {}}, "caveats": ["The potential feels no long-range field, and it sets where the ions near the interface end up, and so the interface's dipole. Melting eight pairs again in r²SCAN moved their mean barriers by up to 0.7 eV, and the standard errors leave that out.", "A stack has a gap if r²SCAN gives it over 0.3 eV at its one k-point. The others are averaged in, and the mean is unsound if they are the majority.", "By our own rule, a cell is partly crystallised if its cations' strongest Bragg peak is over half a perfect crystal's. Glassy ones have 0.15 to 0.4 of it, and some lie between.", "The hybrid's gaps of these glasses can miss those of real films by about 2 eV either way. Silica's is 9.9 eV against a measured 8.9 (Afanas'ev and Stesmans, 2000)."], "against_photoemission": "This very pair wasn't compared. In the check's Hf₀.₇Si₀.₃O₂ on Si, the insulator's conduction edge over the channel's valence edge is 0.37 eV below the median of 2 series of measurements (whose values span 0.5 eV), and the barrier for holes is 1.20 eV above the median of 2 series of measurements (whose values span 0.6 eV). In the check's Hf₀.₉Si₀.₁O₂ on Si, the insulator's conduction edge over the channel's valence edge is 0.25 eV below one group's measured value, and the barrier for holes is 0.63 eV above one group's measured value. This design may miss by another amount.", "this_stack": {"electron_barrier_ev": 1.565, "hole_barrier_ev": 3.916, "r2scan_gap_at_one_k_point_ev": 1.148}, "mean_of_all_stacks": {"electron_barrier_ev": 1.78, "hole_barrier_ev": 3.702, "percent_with_a_gap": 90.0}, "partly_crystallised": false, "strongest_bragg_peak_of_the_cations": 0.21, "mean_atom_of_the_channel_faces": {"bonds_to_insulator_anions": 2.0, "bonds_to_insulator_cations": 0.0, "bonds_along_the_face": 0.0, "share_with_under_four_bonds": 0.0}, "largest_force_left_ev_angstrom": 0.13, "quench_ps": 13.8, "structure_from_learned_potential": {"lattice_angstrom": [[10.88, 0.0, 0.0], [0.0, 10.88, 0.0], [0.0, 0.0, 31.794]], "sites_fractional": [["Si", 0.018, 0.0201, 0.4298], ["Si", 0.2126, 0.2413, 0.4358], ["Si", 0.0208, 0.5221, 0.4308], ["Si", 0.2311, 0.7242, 0.4321], ["Si", 0.5232, 0.0155, 0.4257], ["Si", 0.7229, 0.2259, 0.4266], ["Si", 0.5256, 0.5068, 0.4217], ["Si", 0.7164, 0.7292, 0.431], ["Si", 0.121, 0.378, 0.3865], ["Si", 0.368, 0.1316, 0.3915], ["Si", 0.1268, 0.8727, 0.389], ["Si", 0.3713, 0.6199, 0.3866], ["Si", 0.6305, 0.3682, 0.3803], ["Si", 0.8745, 0.1228, 0.3862], ["Si", 0.6253, 0.8726, 0.3836], ["Si", 0.8754, 0.6311, 0.3897], ["Si", 0.9975, 0.251, 0.3432], ["Si", 0.2512, 0.0008, 0.3453], ["Si", 0.999, 0.7526, 0.3444], ["Si", 0.2489, 0.497, 0.3427], ["Si", 0.4931, 0.2464, 0.3428], ["Si", 0.7522, 0.9982, 0.3422], ["Si", 0.4953, 0.7478, 0.3427], ["Si", 0.7572, 0.503, 0.3428], ["Si", 0.125, 0.125, 0.2994], ["Si", 0.375, 0.375, 0.2994], ["Si", 0.125, 0.625, 0.2994], ["Si", 0.375, 0.875, 0.2994], ["Si", 0.625, 0.125, 0.2994], ["Si", 0.875, 0.375, 0.2994], ["Si", 0.625, 0.625, 0.2994], ["Si", 0.875, 0.875, 0.2994], ["Si", 0.0, 0.0, 0.2566], ["Si", 0.25, 0.25, 0.2566], ["Si", 0.0, 0.5, 0.2566], ["Si", 0.25, 0.75, 0.2566], ["Si", 0.5, 0.0, 0.2566], ["Si", 0.75, 0.25, 0.2566], ["Si", 0.5, 0.5, 0.2566], ["Si", 0.75, 0.75, 0.2566], ["Si", 0.125, 0.375, 0.2139], ["Si", 0.375, 0.125, 0.2139], ["Si", 0.125, 0.875, 0.2139], ["Si", 0.375, 0.625, 0.2139], ["Si", 0.625, 0.375, 0.2139], ["Si", 0.875, 0.125, 0.2139], ["Si", 0.625, 0.875, 0.2139], ["Si", 0.875, 0.625, 0.2139], ["Si", 0.0, 0.25, 0.1711], ["Si", 0.25, 0.0, 0.1711], ["Si", 0.0, 0.75, 0.1711], ["Si", 0.25, 0.5, 0.1711], ["Si", 0.5, 0.25, 0.1711], ["Si", 0.75, 0.0, 0.1711], ["Si", 0.5, 0.75, 0.1711], ["Si", 0.75, 0.5, 0.1711], ["Si", 0.125, 0.125, 0.1283], ["Si", 0.375, 0.375, 0.1283], ["Si", 0.125, 0.625, 0.1283], ["Si", 0.375, 0.875, 0.1283], ["Si", 0.625, 0.125, 0.1283], ["Si", 0.875, 0.375, 0.1283], ["Si", 0.625, 0.625, 0.1283], ["Si", 0.875, 0.875, 0.1283], ["Si", 0.9981, 0.0006, 0.0877], ["Si", 0.2494, 0.2505, 0.0849], ["Si", 0.0042, 0.4948, 0.0834], ["Si", 0.2472, 0.7487, 0.0865], ["Si", 0.5043, 0.9991, 0.0845], ["Si", 0.7532, 0.2475, 0.0859], ["Si", 0.4922, 0.5115, 0.0868], ["Si", 0.7453, 0.7504, 0.0827], ["Si", 0.1214, 0.3611, 0.0375], ["Si", 0.3845, 0.1316, 0.0435], ["Si", 0.1223, 0.8763, 0.0464], ["Si", 0.3674, 0.633, 0.0405], ["Si", 0.626, 0.3856, 0.0507], ["Si", 0.8786, 0.1189, 0.0427], ["Si", 0.613, 0.8725, 0.0364], ["Si", 0.8809, 0.6248, 0.0424], ["Si", 0.0315, 0.1921, 0.9944], ["Si", 0.2506, 0.003, 0.0077], ["Si", 0.9815, 0.7773, 0.0012], ["Si", 0.2699, 0.4769, 0.0012], ["Si", 0.4929, 0.2872, 0.0056], ["Si", 0.7657, 0.9837, 0.9997], ["Si", 0.4437, 0.7883, 0.9926], ["Si", 0.7494, 0.4951, 0.0048], ["O", 0.8018, 0.7591, 0.7731], ["O", 0.5929, 0.6888, 0.8557], ["O", 0.65, 0.7398, 0.6078], ["Hf", 0.6237, 0.649, 0.9211], ["Hf", 0.1983, 0.3854, 0.5388], ["O", 0.5694, 0.3341, 0.8194], ["O", 0.659, 0.4544, 0.7183], ["O", 0.3514, 0.7297, 0.8197], ["O", 0.8091, 0.0616, 0.7345], ["O", 0.7288, 0.5356, 0.8077], ["O", 0.7649, 0.287, 0.4702], ["Hf", 0.927, 0.0129, 0.5319], ["O", 0.7305, 0.7769, 0.4788], ["O", 0.495, 0.4298, 0.464], ["Si", 0.3919, 0.873, 0.4998], ["Hf", 0.0149, 0.5358, 0.6049], ["Si", 0.0674, 0.3152, 0.7817], ["O", 0.0815, 0.5089, 0.6666], ["Si", 0.6806, 0.818, 0.6505], ["O", 0.8284, 0.8602, 0.6487], ["O", 0.1532, 0.6676, 0.7783], ["O", 0.4756, 0.789, 0.533], ["O", 0.2324, 0.6601, 0.7027], ["O", 0.7739, 0.9322, 0.5497], ["Si", 0.1365, 0.8387, 0.5908], ["O", 0.5377, 0.6557, 0.7756], ["Hf", 0.3749, 0.6479, 0.5682], ["O", 0.9717, 0.7479, 0.8541], ["O", 0.1215, 0.3623, 0.9061], ["O", 0.5556, 0.5724, 0.5588], ["Si", 0.2221, 0.4723, 0.9083], ["O", 0.2271, 0.757, 0.5627], ["O", 0.2992, 0.7818, 0.474], ["O", 0.4945, 0.9471, 0.8674], ["Si", 0.4976, 0.0484, 0.6542], ["Hf", 0.3468, 0.6357, 0.7585], ["O", 0.3822, 0.3729, 0.6437], ["Hf", 0.3125, 0.0268, 0.8712], ["O", 0.0273, 0.7385, 0.6096], ["O", 0.2002, 0.8873, 0.6335], ["O", 0.8416, 0.2865, 0.8847], ["Hf", 0.3604, 0.127, 0.5593], ["O", 0.8057, 0.645, 0.8977], ["O", 0.0077, 0.1954, 0.7547], ["Hf", 0.7974, 0.688, 0.8353], ["O", 0.3406, 0.8994, 0.9844], ["O", 0.9231, 0.1914, 0.534], ["Si", 0.8599, 0.1994, 0.7365], ["O", 0.8749, 0.9821, 0.8951], ["O", 0.3801, 0.3774, 0.9906], ["O", 0.713, 0.4104, 0.5438], ["O", 0.6193, 0.6154, 0.4371], ["O", 0.5471, 0.1792, 0.6716], ["O", 0.4877, 0.9366, 0.4677], ["O", 0.2203, 0.235, 0.5697], ["Hf", 0.0566, 0.5984, 0.7259], ["O", 0.4381, 0.0581, 0.6082], ["O", 0.1174, 0.1264, 0.444], ["O", 0.7023, 0.8347, 0.9227], ["Hf", 0.7136, 0.544, 0.5925], ["Hf", 0.8713, 0.3555, 0.5152], ["O", 0.6358, 0.1851, 0.8903], ["Hf", 0.1652, 0.7264, 0.8423], ["O", 0.0224, 0.4394, 0.5489], ["Hf", 0.3866, 0.293, 0.7964], ["O", 0.0231, 0.7422, 0.9538], ["O", 0.5674, 0.9413, 0.7746], ["O", 0.3814, 0.4796, 0.8015], ["Hf", 0.2832, 0.5188, 0.6572], ["O", 0.7917, 0.2788, 0.7723], ["Hf", 0.4594, 0.2637, 0.9043], ["O", 0.6445, 0.4381, 0.6421], ["O", 0.3939, 0.49, 0.7143], ["O", 0.3593, 0.1259, 0.9227], ["O", 0.2215, 0.527, 0.9561], ["O", 0.3884, 0.9934, 0.6856], ["O", 0.3225, 0.9844, 0.5233], ["O", 0.8676, 0.4251, 0.6131], ["Hf", 0.7978, 0.949, 0.7837], ["O", 0.7252, 0.065, 0.9579], ["O", 0.8047, 0.3841, 0.9761], ["O", 0.3673, 0.8165, 0.7385], ["Hf", 0.5178, 0.3589, 0.6831], ["Si", 0.9329, 0.7572, 0.6515], ["Hf", 0.5494, 0.5189, 0.8301], ["Hf", 0.6918, 0.9918, 0.887], ["O", 0.0775, 0.4379, 0.7557], ["O", 0.1843, 0.987, 0.733], ["O", 0.4769, 0.2466, 0.5381], ["O", 0.44, 0.1933, 0.749], ["O", 0.1364, 0.1075, 0.8558], ["O", 0.8645, 0.6233, 0.6442], ["O", 0.5853, 0.4818, 0.8912], ["Hf", 0.5114, 0.8237, 0.8211], ["O", 0.187, 0.5814, 0.8764], ["O", 0.5687, 0.268, 0.9611], ["O", 0.0611, 0.9436, 0.5665], ["O", 0.8727, 0.8806, 0.9849], ["O", 0.2022, 0.2497, 0.7877], ["O", 0.7197, 0.8622, 0.8381], ["Hf", 0.2314, 0.8544, 0.6937], ["O", 0.8112, 0.6508, 0.5544], ["O", 0.6233, 0.1193, 0.4403], ["O", 0.9759, 0.9617, 0.7957], ["O", 0.9575, 0.9691, 0.4732], ["Hf", 0.7376, 0.2639, 0.8307], ["Hf", 0.5294, 0.4113, 0.5231], ["Hf", 0.7595, 0.2436, 0.9403], ["O", 0.8612, 0.2749, 0.6932], ["O", 0.6685, 0.5884, 0.9772], ["Hf", 0.4133, 0.0071, 0.7495], ["O", 0.6051, 0.9445, 0.6543], ["O", 0.6641, 0.7316, 0.6922], ["O", 0.3077, 0.0043, 0.803], ["Hf", 0.0255, 0.2318, 0.8838], ["O", 0.1283, 0.621, 0.4477], ["O", 0.0239, 0.77, 0.6921], ["Hf", 0.6974, 0.6256, 0.7414], ["Hf", 0.8957, 0.8088, 0.9138], ["O", 0.9597, 0.2027, 0.9485], ["O", 0.2005, 0.5095, 0.5955], ["O", 0.9964, 0.3123, 0.8261], ["Hf", 0.6879, 0.7794, 0.5394], ["O", 0.8735, 0.5599, 0.7231], ["O", 0.7459, 0.0849, 0.8268], ["O", 0.2276, 0.3079, 0.4815], ["O", 0.4756, 0.7286, 0.9478], ["O", 0.3524, 0.4098, 0.8977], ["Hf", 0.8111, 0.4396, 0.6765], ["O", 0.3833, 0.6451, 0.6289], ["O", 0.3938, 0.1949, 0.848], ["Hf", 0.125, 0.0572, 0.7879], ["O", 0.3535, 0.4891, 0.5342], ["O", 0.2147, 0.8718, 0.8745], ["O", 0.9592, 0.4508, 0.4697], ["O", 0.1452, 0.0932, 0.9845]]}, "structure_after_r2scan": {"lattice_angstrom": [[10.88, 0.0, 0.0], [0.0, 10.88, 0.0], [0.0, 0.0, 31.794]], "sites_fractional": [["Si", 0.0201, 0.0219, 0.4282], ["Si", 0.2146, 0.2427, 0.4332], ["Si", 0.0228, 0.5249, 0.429], ["Si", 0.2326, 0.7271, 0.4304], ["Si", 0.5246, 0.0186, 0.4243], ["Si", 0.7242, 0.2284, 0.4249], ["Si", 0.5272, 0.5096, 0.4203], ["Si", 0.7174, 0.7322, 0.429], ["Si", 0.1218, 0.3798, 0.3854], ["Si", 0.369, 0.1335, 0.3909], ["Si", 0.1277, 0.8744, 0.3881], ["Si", 0.3721, 0.6216, 0.3861], ["Si", 0.6308, 0.3704, 0.3794], ["Si", 0.8757, 0.1242, 0.3857], ["Si", 0.6253, 0.8751, 0.3826], ["Si", 0.876, 0.6333, 0.3892], ["Si", 0.9984, 0.2516, 0.3425], ["Si", 0.2524, 0.0021, 0.3446], ["Si", 0.0001, 0.7531, 0.3436], ["Si", 0.2501, 0.4983, 0.342], ["Si", 0.4943, 0.2472, 0.3422], ["Si", 0.7532, 0.9997, 0.3415], ["Si", 0.4964, 0.7485, 0.3421], ["Si", 0.7581, 0.5045, 0.3422], ["Si", 0.125, 0.125, 0.2994], ["Si", 0.375, 0.375, 0.2994], ["Si", 0.125, 0.625, 0.2994], ["Si", 0.375, 0.875, 0.2994], ["Si", 0.625, 0.125, 0.2994], ["Si", 0.875, 0.375, 0.2994], ["Si", 0.625, 0.625, 0.2994], ["Si", 0.875, 0.875, 0.2994], ["Si", 0.0, 0.0, 0.2566], ["Si", 0.25, 0.25, 0.2566], ["Si", 0.0, 0.5, 0.2566], ["Si", 0.25, 0.75, 0.2566], ["Si", 0.5, 0.0, 0.2566], ["Si", 0.75, 0.25, 0.2566], ["Si", 0.5, 0.5, 0.2566], ["Si", 0.75, 0.75, 0.2566], ["Si", 0.125, 0.375, 0.2139], ["Si", 0.375, 0.125, 0.2139], ["Si", 0.125, 0.875, 0.2139], ["Si", 0.375, 0.625, 0.2139], ["Si", 0.625, 0.375, 0.2139], ["Si", 0.875, 0.125, 0.2139], ["Si", 0.625, 0.875, 0.2139], ["Si", 0.875, 0.625, 0.2139], ["Si", 0.0, 0.25, 0.1711], ["Si", 0.25, 0.0, 0.1711], ["Si", 0.0, 0.75, 0.1711], ["Si", 0.25, 0.5, 0.1711], ["Si", 0.5, 0.25, 0.1711], ["Si", 0.75, 0.0, 0.1711], ["Si", 0.5, 0.75, 0.1711], ["Si", 0.75, 0.5, 0.1711], ["Si", 0.125, 0.125, 0.1283], ["Si", 0.375, 0.375, 0.1283], ["Si", 0.125, 0.625, 0.1283], ["Si", 0.375, 0.875, 0.1283], ["Si", 0.625, 0.125, 0.1283], ["Si", 0.875, 0.375, 0.1283], ["Si", 0.625, 0.625, 0.1283], ["Si", 0.875, 0.875, 0.1283], ["Si", 0.9983, 0.9999, 0.0874], ["Si", 0.2499, 0.2506, 0.0845], ["Si", 0.0053, 0.4939, 0.0831], ["Si", 0.2483, 0.7469, 0.086], ["Si", 0.5044, 0.9986, 0.0845], ["Si", 0.7536, 0.2476, 0.0858], ["Si", 0.4928, 0.5105, 0.0863], ["Si", 0.7458, 0.7498, 0.0825], ["Si", 0.123, 0.3606, 0.036], ["Si", 0.3848, 0.1308, 0.0433], ["Si", 0.1231, 0.8758, 0.0461], ["Si", 0.3673, 0.6304, 0.0389], ["Si", 0.6269, 0.3849, 0.0499], ["Si", 0.8779, 0.1183, 0.0417], ["Si", 0.6132, 0.872, 0.0359], ["Si", 0.8817, 0.6242, 0.0417], ["Si", 0.0335, 0.1897, 0.9942], ["Si", 0.2518, 0.0018, 0.0072], ["Si", 0.9836, 0.7764, 0.001], ["Si", 0.2727, 0.4732, 0.9985], ["Si", 0.4942, 0.2846, 0.0052], ["Si", 0.7668, 0.9814, 0.9988], ["Si", 0.4452, 0.7881, 0.9925], ["Si", 0.7509, 0.4937, 0.0042], ["O", 0.805, 0.7583, 0.7717], ["O", 0.5944, 0.6868, 0.8542], ["O", 0.6536, 0.7436, 0.6063], ["Hf", 0.6252, 0.6495, 0.9203], ["Hf", 0.2013, 0.388, 0.5357], ["O", 0.5721, 0.3324, 0.8179], ["O", 0.6628, 0.4578, 0.7158], ["O", 0.3544, 0.726, 0.8179], ["O", 0.8092, 0.0612, 0.733], ["O", 0.7311, 0.5356, 0.8063], ["O", 0.7663, 0.2923, 0.4683], ["Hf", 0.9308, 0.0161, 0.5303], ["O", 0.7331, 0.78, 0.4771], ["O", 0.4995, 0.4323, 0.4631], ["Si", 0.3945, 0.875, 0.4983], ["Hf", 0.0191, 0.537, 0.6033], ["Si", 0.068, 0.3121, 0.7808], ["O", 0.086, 0.5083, 0.6648], ["Si", 0.684, 0.8208, 0.6491], ["O", 0.832, 0.8614, 0.6473], ["O", 0.1554, 0.6668, 0.7764], ["O", 0.4779, 0.7896, 0.5312], ["O", 0.2354, 0.659, 0.7012], ["O", 0.7767, 0.9364, 0.5473], ["Si", 0.1394, 0.8417, 0.5894], ["O", 0.5406, 0.6551, 0.7735], ["Hf", 0.3756, 0.6489, 0.5669], ["O", 0.9758, 0.7452, 0.8523], ["O", 0.1248, 0.3556, 0.9027], ["O", 0.5559, 0.5729, 0.5592], ["Si", 0.2256, 0.4655, 0.9047], ["O", 0.2302, 0.7614, 0.561], ["O", 0.3003, 0.7854, 0.4725], ["O", 0.4964, 0.9446, 0.8659], ["Si", 0.5008, 0.0509, 0.6532], ["Hf", 0.3507, 0.6347, 0.7568], ["O", 0.3905, 0.3791, 0.6396], ["Hf", 0.3146, 0.0228, 0.8705], ["O", 0.0308, 0.7407, 0.6079], ["O", 0.2033, 0.8893, 0.6322], ["O", 0.8434, 0.2829, 0.884], ["Hf", 0.3648, 0.1309, 0.558], ["O", 0.8079, 0.6468, 0.8961], ["O", 0.0094, 0.1931, 0.7531], ["Hf", 0.8013, 0.6872, 0.8342], ["O", 0.342, 0.8991, 0.9834], ["O", 0.9272, 0.1943, 0.5313], ["Si", 0.8614, 0.1985, 0.7354], ["O", 0.879, 0.9804, 0.8922], ["O", 0.3837, 0.3737, 0.9871], ["O", 0.7164, 0.4153, 0.5422], ["O", 0.6202, 0.6187, 0.4356], ["O", 0.5484, 0.1822, 0.6709], ["O", 0.4908, 0.938, 0.4662], ["O", 0.2256, 0.2401, 0.5676], ["Hf", 0.0596, 0.5969, 0.7243], ["O", 0.4418, 0.0628, 0.6072], ["O", 0.1193, 0.1284, 0.4423], ["O", 0.7052, 0.8338, 0.9206], ["Hf", 0.7163, 0.5474, 0.5909], ["Hf", 0.8734, 0.3582, 0.513], ["O", 0.6373, 0.1841, 0.8889], ["Hf", 0.1674, 0.7222, 0.8407], ["O", 0.026, 0.4415, 0.5476], ["Hf", 0.3883, 0.2904, 0.7969], ["O", 0.0261, 0.7418, 0.9533], ["O", 0.5691, 0.939, 0.7733], ["O", 0.3854, 0.4774, 0.7987], ["Hf", 0.2876, 0.521, 0.6549], ["O", 0.793, 0.278, 0.7711], ["Hf", 0.4616, 0.2588, 0.9041], ["O", 0.6502, 0.4377, 0.64], ["O", 0.3974, 0.4908, 0.7115], ["O", 0.358, 0.1231, 0.9215], ["O", 0.2282, 0.5203, 0.9523], ["O", 0.393, 0.9938, 0.6845], ["O", 0.328, 0.9876, 0.5223], ["O", 0.8725, 0.4259, 0.612], ["Hf", 0.7985, 0.9486, 0.7822], ["O", 0.7288, 0.0608, 0.9558], ["O", 0.8059, 0.3826, 0.9749], ["O", 0.371, 0.8147, 0.7365], ["Hf", 0.522, 0.3632, 0.6805], ["Si", 0.9362, 0.758, 0.65], ["Hf", 0.5516, 0.5168, 0.8292], ["Hf", 0.695, 0.9903, 0.8859], ["O", 0.0755, 0.4357, 0.7549], ["O", 0.1877, 0.9845, 0.7322], ["O", 0.482, 0.2476, 0.536], ["O", 0.4392, 0.191, 0.7494], ["O", 0.1388, 0.1029, 0.8543], ["O", 0.8683, 0.6247, 0.6421], ["O", 0.5889, 0.4808, 0.8899], ["Hf", 0.5135, 0.8214, 0.8201], ["O", 0.1882, 0.5744, 0.8729], ["O", 0.5704, 0.2603, 0.9605], ["O", 0.0639, 0.9468, 0.5653], ["O", 0.8732, 0.8784, 0.9832], ["O", 0.2036, 0.248, 0.7867], ["O", 0.7216, 0.8601, 0.8363], ["Hf", 0.235, 0.8539, 0.6922], ["O", 0.8135, 0.6542, 0.5526], ["O", 0.625, 0.122, 0.4392], ["O", 0.9768, 0.9618, 0.7937], ["O", 0.9613, 0.9707, 0.4721], ["Hf", 0.7405, 0.2627, 0.83], ["Hf", 0.5324, 0.4135, 0.5219], ["Hf", 0.7619, 0.2413, 0.9402], ["O", 0.8643, 0.2743, 0.692], ["O", 0.6719, 0.5863, 0.9752], ["Hf", 0.4149, 0.0058, 0.7487], ["O", 0.6094, 0.9481, 0.6526], ["O", 0.667, 0.7338, 0.6906], ["O", 0.3093, 0.9992, 0.8021], ["Hf", 0.0255, 0.2242, 0.8834], ["O", 0.1303, 0.6237, 0.4461], ["O", 0.0272, 0.769, 0.6905], ["Hf", 0.7009, 0.6272, 0.7399], ["Hf", 0.8996, 0.808, 0.9134], ["O", 0.9623, 0.2004, 0.9476], ["O", 0.206, 0.5161, 0.5932], ["O", 0.9948, 0.3044, 0.8249], ["Hf", 0.6911, 0.7838, 0.5374], ["O", 0.8766, 0.5613, 0.7209], ["O", 0.7471, 0.0841, 0.825], ["O", 0.2302, 0.3105, 0.479], ["O", 0.4793, 0.7309, 0.947], ["O", 0.3551, 0.4037, 0.8915], ["Hf", 0.8163, 0.439, 0.6748], ["O", 0.3848, 0.651, 0.6278], ["O", 0.4008, 0.1871, 0.847], ["Hf", 0.1271, 0.0555, 0.7869], ["O", 0.3563, 0.4913, 0.5318], ["O", 0.2181, 0.8665, 0.8728], ["O", 0.9638, 0.453, 0.4685], ["O", 0.1468, 0.0912, 0.9832]]}, "definitions": "The barrier for holes is the channel's valence edge less the insulator's, and that for electrons is the insulator's conduction edge less the channel's. By our own rule, the glass's valence edge passes over one filled level for every 20 anions, which in oxides usually puts it 0.2 to 0.7 eV under the highest, and with nitrogen can put it further. Its conduction edge passes over up to as many empty levels that are spread over fewer than ten atoms.", "run_times": ["r²SCAN and HSE06 on the channel's crystal in our DFT code (8 atoms): 26 s on 16 vCPUs (Intel Xeon).", "melt, quench and vibrations of the glass with PET-MAD, 6 runs (105 atoms): 2,193 to 2,435 s each on 4 vCPUs (AMD EPYC).", "r²SCAN relaxation of the glass in our DFT code, 6 runs (105 atoms): 224 to 977 s each on 16 vCPUs (AMD EPYC, Intel Xeon).", "levels of the glass in our DFT code, once with HSE06 and twice with dielectric-dependent PBE0, 6 runs (105 atoms): 405 to 776 s each on 16 vCPUs (AMD EPYC, Intel Xeon).", "melt and quench of the insulator on the channel with PET-MAD, 10 runs (224 atoms): 800 to 1,470 s each on 16 vCPUs (AMD EPYC, Intel Xeon).", "r²SCAN relaxation of the stack in our DFT code, 10 runs (224 atoms): 174 to 347 s each on 16 vCPUs (AMD EPYC, Intel Xeon)."]}